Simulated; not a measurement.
{"formula": "Sr2Ni4Ga3Ge", "space_group": "P-4m2", "property": "relaxed structure and formation energy", "method": {"name": "r²SCAN", "program": "dft", "known_error": "On alloys and other crystals with few anions or none in our tests, it missed measured formation enthalpies by 0.05 eV per atom and volumes by 1.5% on average. Its competing phases and elements may have used any of our builds. Put on one zero, their energies agreed within 0.13 meV per atom in nine of ten, but about one magnetic run in fifty ended in another state."}, "notes": ["A learned potential took the relaxation's first steps, and DFT finished it. No distortion of lower symmetry was looked for, except any that an order of spins or orbitals brings, so the crystal may be unstable against one.", "The hull is built from a list of measured and predicted phases of these elements, in the same method. Most of those were relaxed by a learned potential and then loosely by DFT, which in a few left the potential's cell as it was.", "In our tests the cohesive energies of 22 transition metals missed by 0.4 eV per atom on average, and a compound carries its elements' errors in proportion.", "The states at the Fermi level are averaged over about 0.1 eV.", "A label such as Ni1 counts that element's sites, in the structure's order.", "Our list of phases has no other structure of this formula, so none was compared."], "values": {"formation_energy_eV_per_atom": -0.398, "energy_above_hull_meV_per_atom": 81, "cohesive_energy_eV_per_atom": 3.86, "band_gap_eV": 0.0, "states_at_fermi_level_per_eV_per_atom": 0.58, "unenhanced_sommerfeld_coefficient_mJ_per_K2_per_mol_of_atoms": 1.36, "density_g_per_cm3": 6.56, "volume_Å3_per_atom": 17.52, "magnetic_order": "none", "dimensions_of_bonding": 3, "is_polar": false, "nearest_neighbours_Å": {"Ni–Ga": 2.41, "Ni–Ge": 2.44, "Sr–Ni": 3.19}, "neighbours": {"Sr": "8 Ni (4 at 3.19 and 4 at 3.27 Å), 6 Ga (4 at 3.25 and 2 at 3.26 Å) and 2 Ge at 3.26 Å", "Ni1 and Ni2": "4 Ga at 2.41 Å, 4 Ni at 3.00 Å and 4 Sr at 3.19 Å", "Ni3": "3 Ga (2 at 2.44 and 1 at 2.52 Å), 2 Ge at 2.44 Å and 4 Sr at 3.27 Å", "Ga1": "4 Ni at 2.44 Å, 4 Ge at 3.00 Å and 4 Sr at 3.26 Å", "Ga2": "5 Ni (4 at 2.41 and 1 at 2.52 Å) and 4 Sr at 3.25 Å", "Ge": "4 Ni at 2.44 Å, 4 Ga at 3.00 Å and 4 Sr at 3.26 Å"}, "shortest_distances_of_other_pairs_Å": {"Ga–Ga": 3.77}, "lowest_mixture_of_other_formulas": [{"formula": "SrNi2Ga3", "space_group": "Cmcm", "share_of_atoms": 0.45, "formation_energy_eV_per_atom": -0.506, "structure_is_by_analogy": true}, {"formula": "SrNiGe", "space_group": "Pnma", "share_of_atoms": 0.3, "formation_energy_eV_per_atom": -0.551, "structure_is_from": "the Materials Project"}, {"formula": "SrNi3Ga2", "space_group": "P6/mmm", "share_of_atoms": 0.15, "formation_energy_eV_per_atom": -0.39, "structure_is_from": "OQMD"}, {"formula": "Ni3Ga", "space_group": "Pm-3m", "share_of_atoms": 0.1, "formation_energy_eV_per_atom": -0.278, "structure_is_from": "the Materials Project"}], "energy_above_that_mixture_meV_per_atom": 81}, "structure": {"cell": {"a": 4.248, "c": 9.71}, "sites": [["Sr", "2g", 0, 0.5, 0.2454], ["Ni", "1a", 0, 0, 0], ["Ni", "1b", 0.5, 0.5, 0], ["Ni", "2g", 0, 0.5, 0.6227], ["Ga", "1c", 0.5, 0.5, 0.5], ["Ga", "2g", 0, 0.5, 0.8824], ["Ge", "1d", 0, 0, 0.5]], "relaxed_in": "r²SCAN", "before_relaxation": {"source": "a guess, made by putting other elements into a known structure and scaling its cell", "space_group": "P-4m2", "cell": {"a": 4.317, "c": 9.635}, "sites": [["Sr", "2g", 0, 0.5, 0.2473], ["Ni", "1a", 0, 0, 0], ["Ni", "1b", 0.5, 0.5, 0], ["Ni", "2g", 0, 0.5, 0.6233], ["Ga", "1c", 0.5, 0.5, 0.5], ["Ga", "2g", 0, 0.5, 0.8765], ["Ge", "1d", 0, 0, 0.5]]}}, "notes_on_the_results": {"notes": ["The formation energy is relative to fcc Sr (ferromagnetic in r²SCAN, unlike the real metal; the moments lower that metal by about 8 meV per Sr atom), ferromagnetic fcc Ni, α-Ga and diamond Ge.", "No lower state came from starting with parallel or opposed spins."]}, "run_times": {"relaxation_and_ground_state": ["The learned potential PET-OMat, first guess at the structure, which DFT may not use (10 atoms): 10 s on 4 vCPUs (AMD EPYC).", "r²SCAN single point, 10 runs: from 12 s (10 atoms, 196 k-points, light settings) to 61 s (20 atoms, 98 k-points, spin-polarised, light settings) on 4 vCPUs (AMD EPYC), summing to 4.5 min.", "r²SCAN single point, 2 runs (20 atoms, spin-polarised, light settings): 28 s (108 k-points) and 30 s (128 k-points) on 16 vCPUs (AMD EPYC).", "r²SCAN relaxation (10 atoms, 216 k-points, 5 steps): 30 s on 4 vCPUs (AMD EPYC).", "r²SCAN single point with band energies (10 atoms, 256 k-points, bands at 126 k-points): 11 s on 16 vCPUs (AMD EPYC).", "Together these used 39 vCPU-minutes."]}}